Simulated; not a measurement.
{"material": "amorphous Y₀.₈La₀.₂O₁.₅ on GaN", "family": "amorphous insulators on GaN and silicon carbide", "design": {"channel": "GaN", "host": "Y", "guest": "La", "share": 0.2, "nitrogen": 0}, "what": "one periodic stack of amorphous Y₀.₈La₀.₂O₁.₅ and GaN(0001), with two interfaces", "formula": "Ga120La8Y32H18N120O69", "method": "Quenched from the melt with the learned potential PET-MAD, and partly relaxed in r²SCAN with the channel's inner planes held. The barriers use this stack's line-up, HSE06 edges for the channel, and dielectric-dependent PBE0 edges for the vibrating glass. The channel is two mirrored halves, whose backs are capped with hydrogen and face each other across a gap.", "check_against_measurements": {"summary": "Barriers for holes were compared with 18 photoemission values from three groups, mostly of simple oxides on GaN. A change of insulator within one group's values was 0.63 eV off, against 1.03 eV for predicting no change, but among the metal oxides alone it was hardly better than predicting no change. Barriers for electrons failed the same check (1.6 eV off, no better than no change), and oxynitrides, the interface's own dipole and the other properties are unchecked.", "properties": {"barrier for holes": {"bar": "missed, with an error in a change of 0.63 eV, where 0.5 was allowed and predicting no change gives 1.03", "least_change_taken_as_resolved": "0.65 eV"}}, "failed": {"barrier for electrons": "an error in a change of 1.63 eV, against a bar of 0.50 and 1.60 for predicting no change"}}, "known_limit": "Against 12 measured cases on GaN and SiC, ten of this method's conduction edges were within about 0.8 eV, as often high as low. MgO's was about 3 eV too low, and that of an oxide of Al and Ti 1.5 eV too high. So a change in the barrier for electrons between insulators was no better than predicting none.", "caveats": ["By our own rule, a cell is partly crystallised if its cations' strongest Bragg peak is over half a perfect crystal's. Glassy ones have 0.15 to 0.4 of it, and some lie between.", "The hybrid's gaps of these glasses can miss those of real films by about 2 eV either way. Silica's is 9.9 eV against a measured 8.9 (Afanas'ev and Stesmans, 2000), and MgO's barriers on GaN are 2.3 eV for holes and 0.1 for electrons, against a measured 1.2 and 2.8 (Supardan and colleagues, 2019)."], "quench_ps": 13.8, "partly_crystallised": false, "strongest_bragg_peak_of_the_cations": 0.244, "barriers_ev": {"electrons": 1.415, "holes": 0.853}, "r2scan_gap_at_one_k_point_ev": 2.413, "largest_force_left_ev_angstrom": 0.41, "structure_from_learned_potential": {"lattice_angstrom": [[9.567, 5.524, 0.0], [-9.567, 5.524, 0.0], [0.0, 0.0, 46.789]], "sites_fractional": [["Ga", 0.997, 0.5009, 0.603], ["Ga", 0.1639, 0.831, 0.5963], ["Ga", 0.9943, 0.9997, 0.5987], ["Ga", 0.1671, 0.3333, 0.5987], ["Ga", 0.3293, 0.664, 0.6001], ["Ga", 0.3298, 0.1618, 0.5888], ["Ga", 0.4999, 0.5054, 0.5994], ["Ga", 0.6679, 0.8412, 0.6007], ["Ga", 0.4991, 0.0012, 0.5996], ["Ga", 0.6607, 0.3344, 0.6042], ["Ga", 0.833, 0.6688, 0.604], ["Ga", 0.8308, 0.1708, 0.602], ["N", 0.1628, 0.662, 0.5857], ["N", 0.3334, 0.9978, 0.5835], ["N", 0.1631, 0.1643, 0.5846], ["N", 0.3329, 0.5003, 0.5853], ["N", 0.4973, 0.833, 0.5864], ["N", 0.4973, 0.3341, 0.5866], ["N", 0.6689, 0.6717, 0.5874], ["N", 0.8308, 0.0058, 0.5858], ["N", 0.6652, 0.1724, 0.5872], ["N", 0.8275, 0.4992, 0.5888], ["N", 0.9948, 0.8321, 0.5858], ["N", 0.9989, 0.3341, 0.5872], ["Ga", 0.1658, 0.6642, 0.5443], ["Ga", 0.3339, 0.9972, 0.542], ["Ga", 0.1634, 0.1664, 0.5425], ["Ga", 0.3335, 0.5006, 0.544], ["Ga", 0.4998, 0.8327, 0.5446], ["Ga", 0.5036, 0.3365, 0.5435], ["Ga", 0.6686, 0.6686, 0.5452], ["Ga", 0.832, 0.001, 0.5444], ["Ga", 0.6673, 0.1683, 0.5452], ["Ga", 0.8331, 0.5004, 0.546], ["Ga", 0.9979, 0.8322, 0.5443], ["Ga", 0.9988, 0.3336, 0.5451], ["N", 0.0, 0.5, 0.5305], ["N", 0.1667, 0.8333, 0.5305], ["N", 0.0, 0.0, 0.5305], ["N", 0.1667, 0.3333, 0.5305], ["N", 0.3333, 0.6667, 0.5305], ["N", 0.3333, 0.1667, 0.5305], ["N", 0.5, 0.5, 0.5305], ["N", 0.6667, 0.8333, 0.5305], ["N", 0.5, 0.0, 0.5305], ["N", 0.6667, 0.3333, 0.5305], ["N", 0.8333, 0.6667, 0.5305], ["N", 0.8333, 0.1667, 0.5305], ["Ga", 0.0, 0.5, 0.4886], ["Ga", 0.1667, 0.8333, 0.4886], ["Ga", 0.0, 0.0, 0.4886], ["Ga", 0.1667, 0.3333, 0.4886], ["Ga", 0.3333, 0.6667, 0.4886], ["Ga", 0.3333, 0.1667, 0.4886], ["Ga", 0.5, 0.5, 0.4886], ["Ga", 0.6667, 0.8333, 0.4886], ["Ga", 0.5, 0.0, 0.4886], ["Ga", 0.6667, 0.3333, 0.4886], ["Ga", 0.8333, 0.6667, 0.4886], ["Ga", 0.8333, 0.1667, 0.4886], ["N", 0.1667, 0.6667, 0.475], ["N", 0.3333, 1.0, 0.475], ["N", 0.1667, 0.1667, 0.475], ["N", 0.3333, 0.5, 0.475], ["N", 0.5, 0.8333, 0.475], ["N", 0.5, 0.3333, 0.475], ["N", 0.6667, 0.6667, 0.475], ["N", 0.8333, 1.0, 0.475], ["N", 0.6667, 0.1667, 0.475], ["N", 0.8333, 0.5, 0.475], ["N", 0.0, 0.8333, 0.475], ["N", 1.0, 0.3333, 0.475], ["Ga", 0.1667, 0.6667, 0.4331], ["Ga", 0.3333, 1.0, 0.4331], ["Ga", 0.1667, 0.1667, 0.4331], ["Ga", 0.3333, 0.5, 0.4331], ["Ga", 0.5, 0.8333, 0.4331], ["Ga", 0.5, 0.3333, 0.4331], ["Ga", 0.6667, 0.6667, 0.4331], ["Ga", 0.8333, 1.0, 0.4331], ["Ga", 0.6667, 0.1667, 0.4331], ["Ga", 0.8333, 0.5, 0.4331], ["Ga", 0.0, 0.8333, 0.4331], ["Ga", 1.0, 0.3333, 0.4331], ["N", 0.0, 0.5, 0.4195], ["N", 0.1667, 0.8333, 0.4195], ["N", 0.0, 0.0, 0.4195], ["N", 0.1667, 0.3333, 0.4195], ["N", 0.3333, 0.6667, 0.4195], ["N", 0.3333, 0.1667, 0.4195], ["N", 0.5, 0.5, 0.4195], ["N", 0.6667, 0.8333, 0.4195], ["N", 0.5, 0.0, 0.4195], ["N", 0.6667, 0.3333, 0.4195], ["N", 0.8333, 0.6667, 0.4195], ["N", 0.8333, 0.1667, 0.4195], ["Ga", 0.0, 0.5, 0.3776], ["Ga", 0.1667, 0.8333, 0.3776], ["Ga", 0.0, 0.0, 0.3776], ["Ga", 0.1667, 0.3333, 0.3776], ["Ga", 0.3333, 0.6667, 0.3776], ["Ga", 0.3333, 0.1667, 0.3776], ["Ga", 0.5, 0.5, 0.3776], ["Ga", 0.6667, 0.8333, 0.3776], ["Ga", 0.5, 0.0, 0.3776], ["Ga", 0.6667, 0.3333, 0.3776], ["Ga", 0.8333, 0.6667, 0.3776], ["Ga", 0.8333, 0.1667, 0.3776], ["N", 0.1667, 0.6667, 0.364], ["N", 0.3333, 1.0, 0.364], ["N", 0.1667, 0.1667, 0.364], ["N", 0.3333, 0.5, 0.364], ["N", 0.5, 0.8333, 0.364], ["N", 0.5, 0.3333, 0.364], ["N", 0.6667, 0.6667, 0.364], ["N", 0.8333, 1.0, 0.364], ["N", 0.6667, 0.1667, 0.364], ["N", 0.8333, 0.5, 0.364], ["N", 0.0, 0.8333, 0.364], ["N", 1.0, 0.3333, 0.364], ["H", 0.3333, 1.0, 0.3422], ["H", 0.1667, 0.1667, 0.3422], ["H", 0.3333, 0.5, 0.3422], ["H", 0.5, 0.8333, 0.3422], ["H", 0.6667, 0.6667, 0.3422], ["H", 0.6667, 0.1667, 0.3422], ["H", 0.8333, 0.5, 0.3422], ["H", 0.0, 0.8333, 0.3422], ["H", 1.0, 0.3333, 0.3422], ["Ga", 0.0013, 0.4983, 0.9988], ["Ga", 0.1734, 0.8343, 0.9992], ["Ga", 0.0077, 0.0006, 0.9978], ["Ga", 0.1625, 0.3277, 0.9968], ["Ga", 0.3301, 0.6636, 0.0003], ["Ga", 0.3428, 0.1765, 0.9996], ["Ga", 0.4994, 0.5037, 0.0006], ["Ga", 0.6683, 0.8363, 0.0098], ["Ga", 0.507, 0.0013, 0.9993], ["Ga", 0.6734, 0.3347, 0.0004], ["Ga", 0.8331, 0.6702, 0.0018], ["Ga", 0.836, 0.1649, 0.9983], ["N", 0.1672, 0.6673, 0.014], ["N", 0.3395, 0.0038, 0.0123], ["N", 0.1706, 0.168, 0.013], ["N", 0.3289, 0.4957, 0.0131], ["N", 0.4981, 0.8315, 0.0147], ["N", 0.5081, 0.3411, 0.0139], ["N", 0.6654, 0.6673, 0.0155], ["N", 0.8401, 0.0003, 0.0138], ["N", 0.671, 0.1659, 0.0138], ["N", 0.8363, 0.5035, 0.0139], ["N", 0.0061, 0.8354, 0.0133], ["N", 0.0002, 0.3311, 0.0128], ["Ga", 0.1659, 0.6666, 0.0553], ["Ga", 0.3339, 0.0006, 0.0548], ["Ga", 0.1675, 0.1677, 0.0547], ["Ga", 0.3317, 0.4985, 0.055], ["Ga", 0.4971, 0.833, 0.0567], ["Ga", 0.5012, 0.334, 0.0555], ["Ga", 0.6663, 0.6643, 0.0572], ["Ga", 0.8375, 0.0033, 0.0562], ["Ga", 0.6676, 0.1666, 0.0552], ["Ga", 0.8341, 0.4999, 0.0554], ["Ga", 0.0017, 0.8345, 0.0551], ["Ga", 0.0008, 0.3335, 0.0546], ["N", 0.0, 0.5, 0.0692], ["N", 0.1667, 0.8333, 0.0692], ["N", 0.0, 0.0, 0.0692], ["N", 0.1667, 0.3333, 0.0692], ["N", 0.3333, 0.6667, 0.0692], ["N", 0.3333, 0.1667, 0.0692], ["N", 0.5, 0.5, 0.0692], ["N", 0.6667, 0.8333, 0.0692], ["N", 0.5, 0.0, 0.0692], ["N", 0.6667, 0.3333, 0.0692], ["N", 0.8333, 0.6667, 0.0692], ["N", 0.8333, 0.1667, 0.0692], ["Ga", 0.0, 0.5, 0.111], ["Ga", 0.1667, 0.8333, 0.111], ["Ga", 0.0, 0.0, 0.111], ["Ga", 0.1667, 0.3333, 0.111], ["Ga", 0.3333, 0.6667, 0.111], ["Ga", 0.3333, 0.1667, 0.111], ["Ga", 0.5, 0.5, 0.111], ["Ga", 0.6667, 0.8333, 0.111], ["Ga", 0.5, 0.0, 0.111], ["Ga", 0.6667, 0.3333, 0.111], ["Ga", 0.8333, 0.6667, 0.111], ["Ga", 0.8333, 0.1667, 0.111], ["N", 0.1667, 0.6667, 0.1247], ["N", 0.3333, 1.0, 0.1247], ["N", 0.1667, 0.1667, 0.1247], ["N", 0.3333, 0.5, 0.1247], ["N", 0.5, 0.8333, 0.1247], ["N", 0.5, 0.3333, 0.1247], ["N", 0.6667, 0.6667, 0.1247], ["N", 0.8333, 1.0, 0.1247], ["N", 0.6667, 0.1667, 0.1247], ["N", 0.8333, 0.5, 0.1247], ["N", 0.0, 0.8333, 0.1247], ["N", 1.0, 0.3333, 0.1247], ["Ga", 0.1667, 0.6667, 0.1665], ["Ga", 0.3333, 1.0, 0.1665], ["Ga", 0.1667, 0.1667, 0.1665], ["Ga", 0.3333, 0.5, 0.1665], ["Ga", 0.5, 0.8333, 0.1665], ["Ga", 0.5, 0.3333, 0.1665], ["Ga", 0.6667, 0.6667, 0.1665], ["Ga", 0.8333, 1.0, 0.1665], ["Ga", 0.6667, 0.1667, 0.1665], ["Ga", 0.8333, 0.5, 0.1665], ["Ga", 0.0, 0.8333, 0.1665], ["Ga", 1.0, 0.3333, 0.1665], ["N", 0.0, 0.5, 0.1802], ["N", 0.1667, 0.8333, 0.1802], ["N", 0.0, 0.0, 0.1802], ["N", 0.1667, 0.3333, 0.1802], ["N", 0.3333, 0.6667, 0.1802], ["N", 0.3333, 0.1667, 0.1802], ["N", 0.5, 0.5, 0.1802], ["N", 0.6667, 0.8333, 0.1802], ["N", 0.5, 0.0, 0.1802], ["N", 0.6667, 0.3333, 0.1802], ["N", 0.8333, 0.6667, 0.1802], ["N", 0.8333, 0.1667, 0.1802], ["Ga", 0.0, 0.5, 0.222], ["Ga", 0.1667, 0.8333, 0.222], ["Ga", 0.0, 0.0, 0.222], ["Ga", 0.1667, 0.3333, 0.222], ["Ga", 0.3333, 0.6667, 0.222], ["Ga", 0.3333, 0.1667, 0.222], ["Ga", 0.5, 0.5, 0.222], ["Ga", 0.6667, 0.8333, 0.222], ["Ga", 0.5, 0.0, 0.222], ["Ga", 0.6667, 0.3333, 0.222], ["Ga", 0.8333, 0.6667, 0.222], ["Ga", 0.8333, 0.1667, 0.222], ["N", 0.1667, 0.6667, 0.2357], ["N", 0.3333, 1.0, 0.2357], ["N", 0.1667, 0.1667, 0.2357], ["N", 0.3333, 0.5, 0.2357], ["N", 0.5, 0.8333, 0.2357], ["N", 0.5, 0.3333, 0.2357], ["N", 0.6667, 0.6667, 0.2357], ["N", 0.8333, 1.0, 0.2357], ["N", 0.6667, 0.1667, 0.2357], ["N", 0.8333, 0.5, 0.2357], ["N", 0.0, 0.8333, 0.2357], ["N", 1.0, 0.3333, 0.2357], ["H", 0.3333, 1.0, 0.2575], ["H", 0.1667, 0.1667, 0.2575], ["H", 0.3333, 0.5, 0.2575], ["H", 0.5, 0.8333, 0.2575], ["H", 0.6667, 0.6667, 0.2575], ["H", 0.6667, 0.1667, 0.2575], ["H", 0.8333, 0.5, 0.2575], ["H", 0.0, 0.8333, 0.2575], ["H", 1.0, 0.3333, 0.2575], ["O", 0.9994, 0.5075, 0.9604], ["Y", 0.6425, 0.1647, 0.6669], ["O", 0.4261, 0.2683, 0.8522], ["O", 0.6981, 0.7162, 0.857], ["O", 0.9867, 0.221, 0.6958], ["O", 0.0647, 0.2088, 0.8753], ["O", 0.1824, 0.8361, 0.9582], ["Y", 0.5764, 0.3245, 0.8155], ["La", 0.8371, 0.1824, 0.7365], ["O", 0.0011, 0.4957, 0.6419], ["Y", 0.4846, 0.106, 0.8717], ["Y", 0.1167, 0.8288, 0.7359], ["Y", 0.8214, 0.6984, 0.8197], ["O", 0.03, 0.0119, 0.9589], ["O", 0.6555, 0.1917, 0.8367], ["O", 0.9832, 0.9045, 0.839], ["O", 0.1451, 0.2042, 0.8175], ["O", 0.5046, 0.4992, 0.6389], ["O", 0.2376, 0.066, 0.7396], ["O", 0.1817, 0.8469, 0.6343], ["O", 0.2955, 0.9668, 0.8442], ["Y", 0.4829, 0.8574, 0.7316], ["O", 0.6495, 0.6545, 0.6971], ["Y", 0.4439, 0.523, 0.7239], ["O", 0.6808, 0.3249, 0.9614], ["O", 0.4228, 0.1937, 0.7847], ["O", 0.622, 0.3262, 0.6445], ["Y", 0.8999, 0.814, 0.884], ["Y", 0.7837, 0.8235, 0.7308], ["O", 0.0181, 0.1113, 0.7549], ["Y", 0.8484, 0.0229, 0.6674], ["O", 0.8282, 0.8188, 0.7798], ["Y", 0.0449, 0.8731, 0.662], ["O", 0.8324, 0.1343, 0.9599], ["O", 0.9701, 0.6551, 0.8966], ["O", 0.2348, 0.0858, 0.6752], ["O", 0.3837, 0.0165, 0.9127], ["Y", 0.6845, 0.1676, 0.9331], ["Y", 0.6348, 0.0435, 0.8042], ["La", 0.9381, 0.4241, 0.8041], ["Y", 0.5432, 0.4881, 0.8716], ["O", 0.2842, 0.8145, 0.7591], ["O", 0.8171, 0.1722, 0.6418], ["O", 0.6944, 0.5975, 0.9099], ["O", 0.5742, 0.421, 0.7298], ["O", 0.6323, 0.3027, 0.9005], ["O", 0.1017, 0.9978, 0.8978], ["Y", 0.5654, 0.8069, 0.8629], ["Y", 0.132, 0.1414, 0.7096], ["O", 0.325, 0.4255, 0.7632], ["O", 0.8579, 0.1806, 0.7898], ["Y", 0.7346, 0.5381, 0.7609], ["O", 0.1535, 0.3188, 0.9569], ["O", 0.6718, 0.86, 0.6404], ["O", 0.9531, 0.935, 0.6984], ["Y", 0.9828, 0.141, 0.9285], ["Y", 0.3888, 0.8389, 0.9317], ["La", 0.4387, 0.6097, 0.7969], ["Y", 0.5509, 0.3826, 0.9361], ["O", 0.3911, 0.6777, 0.6988], ["O", 0.4888, 0.0108, 0.6381], ["O", 0.1883, 0.5438, 0.8113], ["O", 0.5334, 0.9823, 0.961], ["Y", 0.2416, 0.2134, 0.7753], ["O", 0.4009, 0.5514, 0.8502], ["O", 0.1224, 0.7695, 0.6939], ["Y", 0.354, 0.2853, 0.6554], ["O", 0.5077, 0.5361, 0.9611], ["O", 0.1909, 0.3198, 0.6372], ["O", 0.6112, 0.0073, 0.8856], ["O", 0.7182, 0.968, 0.7112], ["O", 0.6025, 0.0498, 0.7579], ["Y", 0.3221, 0.4963, 0.9353], ["O", 0.3311, 0.649, 0.6395], ["O", 0.8473, 0.6783, 0.6439], ["O", 0.5537, 0.7185, 0.7519], ["La", 0.3246, 0.8353, 0.6671], ["O", 0.3957, 0.3908, 0.9074], ["Y", 0.8437, 0.4407, 0.881], ["O", 0.9623, 0.3752, 0.8509], ["La", 0.2348, 0.7917, 0.8095], ["O", 0.869, 0.2602, 0.9063], ["O", 0.7513, 0.4946, 0.8457], ["O", 0.4683, 0.8265, 0.8196], ["La", 0.7646, 0.5287, 0.6834], ["O", 0.4789, 0.0129, 0.7005], ["Y", 0.1757, 0.3895, 0.8461], ["Y", 0.5261, 0.6758, 0.6619], ["O", 0.4764, 0.7142, 0.9102], ["O", 0.7558, 0.9808, 0.8329], ["Y", 0.9756, 0.662, 0.9424], ["O", 0.7316, 0.3586, 0.7778], ["O", 0.9789, 0.6539, 0.7978], ["O", 0.8176, 0.6932, 0.9634], ["O", 0.8821, 0.6782, 0.7301], ["La", 0.5013, 0.1805, 0.7378], ["Y", 0.8372, 0.1467, 0.8664], ["Y", 0.9281, 0.0277, 0.8009], ["O", 0.3291, 0.6666, 0.9615], ["La", 0.1243, 0.4345, 0.6683], ["O", 0.6121, 0.5352, 0.7995], ["Y", 0.1832, 0.0873, 0.8551], ["Y", 0.2218, 0.0328, 0.9362], ["O", 0.3714, 0.2094, 0.961], ["Y", 0.6745, 0.7416, 0.9359], ["O", 0.814, 0.9226, 0.9091], ["O", 0.7362, 0.3011, 0.7054], ["O", 0.3028, 0.3617, 0.693], ["O", 0.9869, 0.0054, 0.6374]]}, "structure_after_r2scan": {"lattice_angstrom": [[9.567, 5.524, 0.0], [-9.567, 5.524, 0.0], [0.0, 0.0, 46.789]], "sites_fractional": [["Ga", 0.9957, 0.4987, 0.6036], ["Ga", 0.1644, 0.8296, 0.5973], ["Ga", 0.9948, 0.9978, 0.6], ["Ga", 0.1683, 0.3306, 0.5994], ["Ga", 0.3304, 0.6611, 0.6009], ["Ga", 0.3306, 0.1612, 0.5898], ["Ga", 0.4984, 0.4993, 0.6], ["Ga", 0.665, 0.8347, 0.6017], ["Ga", 0.498, 0.9981, 0.6004], ["Ga", 0.6633, 0.3321, 0.6035], ["Ga", 0.834, 0.6696, 0.6025], ["Ga", 0.8295, 0.1658, 0.6029], ["N", 0.1629, 0.6597, 0.5864], ["N", 0.3335, 0.9965, 0.584], ["N", 0.163, 0.1623, 0.5849], ["N", 0.3327, 0.4973, 0.5855], ["N", 0.4971, 0.8307, 0.5868], ["N", 0.4993, 0.3317, 0.5862], ["N", 0.6664, 0.6674, 0.5873], ["N", 0.8296, 0.001, 0.5867], ["N", 0.6654, 0.1684, 0.5874], ["N", 0.8293, 0.4988, 0.5883], ["N", 0.9973, 0.8329, 0.5857], ["N", 0.9987, 0.3318, 0.5882], ["Ga", 0.1658, 0.664, 0.5448], ["Ga", 0.3339, 0.9972, 0.5426], ["Ga", 0.1635, 0.1661, 0.543], ["Ga", 0.3334, 0.5003, 0.5443], ["Ga", 0.4998, 0.8325, 0.545], ["Ga", 0.5034, 0.3361, 0.5437], ["Ga", 0.6678, 0.668, 0.5453], ["Ga", 0.8318, 0.0004, 0.545], ["Ga", 0.6672, 0.1675, 0.5455], ["Ga", 0.8334, 0.5003, 0.5459], ["Ga", 0.9986, 0.8328, 0.5444], ["Ga", 0.9987, 0.3333, 0.5457], ["N", 0.0, 0.5, 0.5305], ["N", 0.1667, 0.8333, 0.5305], ["N", 0.0, 0.0, 0.5305], ["N", 0.1667, 0.3333, 0.5305], ["N", 0.3333, 0.6667, 0.5305], ["N", 0.3333, 0.1667, 0.5305], ["N", 0.5, 0.5, 0.5305], ["N", 0.6667, 0.8333, 0.5305], ["N", 0.5, 0.0, 0.5305], ["N", 0.6667, 0.3333, 0.5305], ["N", 0.8333, 0.6667, 0.5305], ["N", 0.8333, 0.1667, 0.5305], ["Ga", 0.0, 0.5, 0.4886], ["Ga", 0.1667, 0.8333, 0.4886], ["Ga", 0.0, 0.0, 0.4886], ["Ga", 0.1667, 0.3333, 0.4886], ["Ga", 0.3333, 0.6667, 0.4886], ["Ga", 0.3333, 0.1667, 0.4886], ["Ga", 0.5, 0.5, 0.4886], ["Ga", 0.6667, 0.8333, 0.4886], ["Ga", 0.5, 0.0, 0.4886], ["Ga", 0.6667, 0.3333, 0.4886], ["Ga", 0.8333, 0.6667, 0.4886], ["Ga", 0.8333, 0.1667, 0.4886], ["N", 0.1667, 0.6667, 0.475], ["N", 0.3333, 1.0, 0.475], ["N", 0.1667, 0.1667, 0.475], ["N", 0.3333, 0.5, 0.475], ["N", 0.5, 0.8333, 0.475], ["N", 0.5, 0.3333, 0.475], ["N", 0.6667, 0.6667, 0.475], ["N", 0.8333, 1.0, 0.475], ["N", 0.6667, 0.1667, 0.475], ["N", 0.8333, 0.5, 0.475], ["N", 0.0, 0.8333, 0.475], ["N", 1.0, 0.3333, 0.475], ["Ga", 0.1667, 0.6667, 0.4331], ["Ga", 0.3333, 1.0, 0.4331], ["Ga", 0.1667, 0.1667, 0.4331], ["Ga", 0.3333, 0.5, 0.4331], ["Ga", 0.5, 0.8333, 0.4331], ["Ga", 0.5, 0.3333, 0.4331], ["Ga", 0.6667, 0.6667, 0.4331], ["Ga", 0.8333, 1.0, 0.4331], ["Ga", 0.6667, 0.1667, 0.4331], ["Ga", 0.8333, 0.5, 0.4331], ["Ga", 0.0, 0.8333, 0.4331], ["Ga", 1.0, 0.3333, 0.4331], ["N", 0.0, 0.5, 0.4195], ["N", 0.1667, 0.8333, 0.4195], ["N", 0.0, 0.0, 0.4195], ["N", 0.1667, 0.3333, 0.4195], ["N", 0.3333, 0.6667, 0.4195], ["N", 0.3333, 0.1667, 0.4195], ["N", 0.5, 0.5, 0.4195], ["N", 0.6667, 0.8333, 0.4195], ["N", 0.5, 0.0, 0.4195], ["N", 0.6667, 0.3333, 0.4195], ["N", 0.8333, 0.6667, 0.4195], ["N", 0.8333, 0.1667, 0.4195], ["Ga", 0.0, 0.5, 0.3776], ["Ga", 0.1667, 0.8333, 0.3776], ["Ga", 0.0, 0.0, 0.3776], ["Ga", 0.1667, 0.3333, 0.3776], ["Ga", 0.3333, 0.6667, 0.3776], ["Ga", 0.3333, 0.1667, 0.3776], ["Ga", 0.5, 0.5, 0.3776], ["Ga", 0.6667, 0.8333, 0.3776], ["Ga", 0.5, 0.0, 0.3776], ["Ga", 0.6667, 0.3333, 0.3776], ["Ga", 0.8333, 0.6667, 0.3776], ["Ga", 0.8333, 0.1667, 0.3776], ["N", 0.1667, 0.6667, 0.364], ["N", 0.3333, 1.0, 0.364], ["N", 0.1667, 0.1667, 0.364], ["N", 0.3333, 0.5, 0.364], ["N", 0.5, 0.8333, 0.364], ["N", 0.5, 0.3333, 0.364], ["N", 0.6667, 0.6667, 0.364], ["N", 0.8333, 1.0, 0.364], ["N", 0.6667, 0.1667, 0.364], ["N", 0.8333, 0.5, 0.364], ["N", 0.0, 0.8333, 0.364], ["N", 1.0, 0.3333, 0.364], ["H", 0.3333, 1.0, 0.3422], ["H", 0.1667, 0.1667, 0.3422], ["H", 0.3333, 0.5, 0.3422], ["H", 0.5, 0.8333, 0.3422], ["H", 0.6667, 0.6667, 0.3422], ["H", 0.6667, 0.1667, 0.3422], ["H", 0.8333, 0.5, 0.3422], ["H", 0.0, 0.8333, 0.3422], ["H", 1.0, 0.3333, 0.3422], ["Ga", 0.0027, 0.5003, 0.9984], ["Ga", 0.1696, 0.8335, 0.9977], ["Ga", 0.0076, 0.005, 0.9968], ["Ga", 0.1689, 0.3366, 0.9991], ["Ga", 0.3334, 0.671, 0.9986], ["Ga", 0.3398, 0.1734, 0.9981], ["Ga", 0.5036, 0.5065, 0.9996], ["Ga", 0.6692, 0.838, 0.0086], ["Ga", 0.5074, 0.0045, 0.9984], ["Ga", 0.6742, 0.338, 0.0], ["Ga", 0.8373, 0.6738, 0.9994], ["Ga", 0.8376, 0.1693, 0.9997], ["N", 0.1687, 0.6694, 0.0132], ["N", 0.338, 0.0026, 0.0116], ["N", 0.1714, 0.1707, 0.0128], ["N", 0.3362, 0.5048, 0.0128], ["N", 0.5008, 0.8362, 0.0141], ["N", 0.5058, 0.3402, 0.013], ["N", 0.6696, 0.6701, 0.0143], ["N", 0.8403, 0.0027, 0.0135], ["N", 0.6712, 0.1692, 0.0137], ["N", 0.8381, 0.5069, 0.0134], ["N", 0.0062, 0.8397, 0.0126], ["N", 0.0029, 0.3351, 0.0136], ["Ga", 0.1662, 0.667, 0.0548], ["Ga", 0.3334, 0.0002, 0.0542], ["Ga", 0.1676, 0.1674, 0.0545], ["Ga", 0.3332, 0.5004, 0.0548], ["Ga", 0.4973, 0.8335, 0.0562], ["Ga", 0.5005, 0.3337, 0.0549], ["Ga", 0.6671, 0.6647, 0.0564], ["Ga", 0.8374, 0.003, 0.056], ["Ga", 0.6671, 0.167, 0.0552], ["Ga", 0.8345, 0.5009, 0.0549], ["Ga", 0.0016, 0.8348, 0.0545], ["Ga", 0.0009, 0.3344, 0.0551], ["N", 0.0, 0.5, 0.0692], ["N", 0.1667, 0.8333, 0.0692], ["N", 0.0, 0.0, 0.0692], ["N", 0.1667, 0.3333, 0.0692], ["N", 0.3333, 0.6667, 0.0692], ["N", 0.3333, 0.1667, 0.0692], ["N", 0.5, 0.5, 0.0692], ["N", 0.6667, 0.8333, 0.0692], ["N", 0.5, 0.0, 0.0692], ["N", 0.6667, 0.3333, 0.0692], ["N", 0.8333, 0.6667, 0.0692], ["N", 0.8333, 0.1667, 0.0692], ["Ga", 0.0, 0.5, 0.111], ["Ga", 0.1667, 0.8333, 0.111], ["Ga", 0.0, 0.0, 0.111], ["Ga", 0.1667, 0.3333, 0.111], ["Ga", 0.3333, 0.6667, 0.111], ["Ga", 0.3333, 0.1667, 0.111], ["Ga", 0.5, 0.5, 0.111], ["Ga", 0.6667, 0.8333, 0.111], ["Ga", 0.5, 0.0, 0.111], ["Ga", 0.6667, 0.3333, 0.111], ["Ga", 0.8333, 0.6667, 0.111], ["Ga", 0.8333, 0.1667, 0.111], ["N", 0.1667, 0.6667, 0.1247], ["N", 0.3333, 1.0, 0.1247], ["N", 0.1667, 0.1667, 0.1247], ["N", 0.3333, 0.5, 0.1247], ["N", 0.5, 0.8333, 0.1247], ["N", 0.5, 0.3333, 0.1247], ["N", 0.6667, 0.6667, 0.1247], ["N", 0.8333, 1.0, 0.1247], ["N", 0.6667, 0.1667, 0.1247], ["N", 0.8333, 0.5, 0.1247], ["N", 0.0, 0.8333, 0.1247], ["N", 1.0, 0.3333, 0.1247], ["Ga", 0.1667, 0.6667, 0.1665], ["Ga", 0.3333, 1.0, 0.1665], ["Ga", 0.1667, 0.1667, 0.1665], ["Ga", 0.3333, 0.5, 0.1665], ["Ga", 0.5, 0.8333, 0.1665], ["Ga", 0.5, 0.3333, 0.1665], ["Ga", 0.6667, 0.6667, 0.1665], ["Ga", 0.8333, 1.0, 0.1665], ["Ga", 0.6667, 0.1667, 0.1665], ["Ga", 0.8333, 0.5, 0.1665], ["Ga", 0.0, 0.8333, 0.1665], ["Ga", 1.0, 0.3333, 0.1665], ["N", 0.0, 0.5, 0.1802], ["N", 0.1667, 0.8333, 0.1802], ["N", 0.0, 0.0, 0.1802], ["N", 0.1667, 0.3333, 0.1802], ["N", 0.3333, 0.6667, 0.1802], ["N", 0.3333, 0.1667, 0.1802], ["N", 0.5, 0.5, 0.1802], ["N", 0.6667, 0.8333, 0.1802], ["N", 0.5, 0.0, 0.1802], ["N", 0.6667, 0.3333, 0.1802], ["N", 0.8333, 0.6667, 0.1802], ["N", 0.8333, 0.1667, 0.1802], ["Ga", 0.0, 0.5, 0.222], ["Ga", 0.1667, 0.8333, 0.222], ["Ga", 0.0, 0.0, 0.222], ["Ga", 0.1667, 0.3333, 0.222], ["Ga", 0.3333, 0.6667, 0.222], ["Ga", 0.3333, 0.1667, 0.222], ["Ga", 0.5, 0.5, 0.222], ["Ga", 0.6667, 0.8333, 0.222], ["Ga", 0.5, 0.0, 0.222], ["Ga", 0.6667, 0.3333, 0.222], ["Ga", 0.8333, 0.6667, 0.222], ["Ga", 0.8333, 0.1667, 0.222], ["N", 0.1667, 0.6667, 0.2357], ["N", 0.3333, 1.0, 0.2357], ["N", 0.1667, 0.1667, 0.2357], ["N", 0.3333, 0.5, 0.2357], ["N", 0.5, 0.8333, 0.2357], ["N", 0.5, 0.3333, 0.2357], ["N", 0.6667, 0.6667, 0.2357], ["N", 0.8333, 1.0, 0.2357], ["N", 0.6667, 0.1667, 0.2357], ["N", 0.8333, 0.5, 0.2357], ["N", 0.0, 0.8333, 0.2357], ["N", 1.0, 0.3333, 0.2357], ["H", 0.3333, 1.0, 0.2575], ["H", 0.1667, 0.1667, 0.2575], ["H", 0.3333, 0.5, 0.2575], ["H", 0.5, 0.8333, 0.2575], ["H", 0.6667, 0.6667, 0.2575], ["H", 0.6667, 0.1667, 0.2575], ["H", 0.8333, 0.5, 0.2575], ["H", 0.0, 0.8333, 0.2575], ["H", 1.0, 0.3333, 0.2575], ["O", 0.9999, 0.499, 0.9599], ["Y", 0.6358, 0.1557, 0.6676], ["O", 0.4498, 0.2719, 0.8491], ["O", 0.6819, 0.6672, 0.8446], ["O", 0.9661, 0.1994, 0.697], ["O", 0.0831, 0.1847, 0.8816], ["O", 0.16, 0.8256, 0.9573], ["Y", 0.5976, 0.3197, 0.8115], ["La", 0.8146, 0.1674, 0.7386], ["O", 0.9838, 0.4892, 0.6433], ["Y", 0.4886, 0.0991, 0.8703], ["Y", 0.0865, 0.7768, 0.7405], ["Y", 0.8467, 0.6809, 0.8051], ["O", 0.0222, 0.0257, 0.9573], ["O", 0.6622, 0.1902, 0.838], ["O", 0.9846, 0.8732, 0.8334], ["O", 0.1514, 0.1826, 0.8198], ["O", 0.4939, 0.482, 0.639], ["O", 0.1903, 0.0096, 0.7451], ["O", 0.1832, 0.8448, 0.6352], ["O", 0.302, 0.9529, 0.8444], ["Y", 0.488, 0.8338, 0.7314], ["O", 0.6165, 0.5888, 0.7007], ["Y", 0.4155, 0.4939, 0.7279], ["O", 0.6801, 0.3312, 0.961], ["O", 0.4255, 0.1584, 0.7878], ["O", 0.6417, 0.3273, 0.6434], ["Y", 0.8802, 0.748, 0.8742], ["Y", 0.7647, 0.7781, 0.73], ["O", 0.0571, 0.153, 0.7579], ["Y", 0.8376, 0.0043, 0.669], ["O", 0.847, 0.8346, 0.7746], ["Y", 0.0559, 0.8804, 0.6642], ["O", 0.8423, 0.1524, 0.961], ["O", 0.9508, 0.596, 0.892], ["O", 0.2396, 0.0795, 0.6803], ["O", 0.3687, 0.0134, 0.9104], ["Y", 0.695, 0.178, 0.9333], ["Y", 0.6449, 0.0395, 0.8057], ["La", 0.9517, 0.4158, 0.8026], ["Y", 0.5266, 0.4676, 0.8712], ["O", 0.2979, 0.8182, 0.755], ["O", 0.8125, 0.1606, 0.6428], ["O", 0.6948, 0.5854, 0.9057], ["O", 0.4602, 0.3192, 0.7341], ["O", 0.6323, 0.2927, 0.8996], ["O", 0.0704, 0.9136, 0.8946], ["Y", 0.5845, 0.7948, 0.8631], ["Y", 0.1142, 0.1217, 0.7148], ["O", 0.3343, 0.4325, 0.7726], ["O", 0.8566, 0.1636, 0.7884], ["Y", 0.6881, 0.4361, 0.7438], ["O", 0.173, 0.348, 0.9595], ["O", 0.6651, 0.8388, 0.6415], ["O", 0.9425, 0.9172, 0.6997], ["Y", 0.0135, 0.1939, 0.9331], ["Y", 0.4195, 0.859, 0.9265], ["La", 0.4892, 0.6128, 0.7998], ["Y", 0.5329, 0.3596, 0.9349], ["O", 0.3812, 0.656, 0.6995], ["O", 0.4852, 0.0025, 0.6389], ["O", 0.1869, 0.5406, 0.8159], ["O", 0.5391, 0.9967, 0.9598], ["Y", 0.2642, 0.2162, 0.7778], ["O", 0.3984, 0.5413, 0.8519], ["O", 0.094, 0.7347, 0.6935], ["Y", 0.3466, 0.2818, 0.661], ["O", 0.5193, 0.535, 0.9597], ["O", 0.1883, 0.3109, 0.638], ["O", 0.5959, 0.9879, 0.8907], ["O", 0.7063, 0.934, 0.7105], ["O", 0.5979, 0.0206, 0.7593], ["Y", 0.3423, 0.5165, 0.935], ["O", 0.3325, 0.642, 0.6401], ["O", 0.8542, 0.688, 0.6418], ["O", 0.5504, 0.6966, 0.752], ["La", 0.3153, 0.8136, 0.6685], ["O", 0.3849, 0.3828, 0.9077], ["Y", 0.8361, 0.3921, 0.8732], ["O", 0.9632, 0.3207, 0.8484], ["La", 0.2558, 0.7815, 0.808], ["O", 0.8744, 0.2466, 0.9053], ["O", 0.8178, 0.4915, 0.8328], ["O", 0.487, 0.8193, 0.82], ["La", 0.82, 0.531, 0.6754], ["O", 0.4824, 0.9919, 0.6992], ["Y", 0.181, 0.3698, 0.8458], ["Y", 0.5223, 0.6543, 0.6646], ["O", 0.4916, 0.7078, 0.9095], ["O", 0.7682, 0.9753, 0.8334], ["Y", 0.9679, 0.6384, 0.9372], ["O", 0.7433, 0.3249, 0.7733], ["O", 0.0234, 0.667, 0.7858], ["O", 0.8295, 0.6948, 0.9605], ["O", 0.8568, 0.6336, 0.7297], ["La", 0.4275, 0.0891, 0.7397], ["Y", 0.8596, 0.1004, 0.8714], ["Y", 0.9407, 0.0274, 0.7989], ["O", 0.3464, 0.6886, 0.9597], ["La", 0.1049, 0.4047, 0.6696], ["O", 0.6411, 0.5143, 0.7869], ["Y", 0.1685, 0.0409, 0.855], ["Y", 0.1952, 0.0076, 0.9329], ["O", 0.3551, 0.1893, 0.9591], ["Y", 0.6931, 0.7386, 0.9309], ["O", 0.7851, 0.8757, 0.8928], ["O", 0.7284, 0.3117, 0.7067], ["O", 0.267, 0.3477, 0.6951], ["O", 0.9901, 0.0039, 0.6388]]}, "definitions": "The barrier for holes is the channel's valence edge less the insulator's, and that for electrons is the insulator's conduction edge less the channel's. By our own rule, the glass's valence edge passes over one filled level for every 20 anions, which in oxides usually puts it 0.2 to 0.7 eV under the highest, and with nitrogen can put it further. Its conduction edge passes over up to as many empty levels that are spread over fewer than ten atoms.", "run_times": ["r²SCAN and HSE06 on the channel's crystal (4 atoms): 11 s on 16 vCPUs (Intel Xeon).", "melt, quench and vibrations of the glass with PET-MAD, 6 runs (100 atoms): 1,432 to 2,539 s each on 4 vCPUs (AMD EPYC).", "r²SCAN relaxation of the glass in the DFT code, 6 runs (100 atoms): 116 to 353 s each on 16 vCPUs (AMD EPYC, Intel Xeon).", "levels of the glass in the DFT code, once with HSE06 and twice with dielectric-dependent PBE0, 6 runs (100 atoms): 245 to 661 s each on 16 vCPUs (AMD EPYC, Intel Xeon).", "melt and quench of the insulator on the channel with PET-MAD, 10 runs (277 atoms): 1,016 to 1,407 s each on 16 vCPUs (AMD EPYC, Intel Xeon).", "r²SCAN relaxation of the stack in the DFT code, 10 runs (367 atoms): 399 to 888 s each on 16 vCPUs (AMD EPYC, Intel Xeon)."]}